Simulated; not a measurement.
{"formula": "C8H8N2Na2O14U", "space_group": "P-1", "property": "lattice thermal conductivity", "of": {"temperature_K": 300}, "method": {"name": "the phonons' Boltzmann equation with three-phonon, four-phonon and isotope scattering, and wave-like tunnelling between branches, on forces from r²SCAN+U", "program": "The DFT code, phono3py 4.13 and FourPhonon 1.3, with our own scripts for the force constants", "known_error": "In our tests near 300 K, some in PBEsol, crystals that were too anharmonic for this method or had imaginary modes came out at 0.3 to 4 times the measured value."}, "notes": ["An element's sites are numbered in the order in which the structure lists them.", "Wavevectors q are in the reciprocal axes of the conventional cell.", "The vibrations are calculated without spin–orbit coupling, which can shift them with such heavy atoms.", "The remaining notes are on the crystal's structure and ground state.", "In our tests on UO₂, CeO₂ and CeF₃, the gap in r²SCAN+U was about 1 to 3 eV too narrow (against the measured gaps in Chen and Kaltsoyannis, J. Phys. Chem. C 126, 11426, 2022; Lukens et al., Chemical Science, 2023; and Itoh et al., Journal of Luminescence, 2009).", "With spin–orbit coupling a gap in r²SCAN+U is usually too narrow, so it needn't be nearer the real one than the gap without."], "caution": "Some of these results are doubtful; see the notes after them.", "structure": {"cell": {"a": 5.741, "b": 6.543, "c": 10.193, "alpha": 75.93, "beta": 84.11, "gamma": 80.78}, "sites": [["Na", "2i", 0.2155, 0.1518, 0.5052], ["U", "1a", 0, 0, 0], ["C", "2i", 0.1119, 0.503, 0.1999], ["C", "2i", 0.3311, 0.4986, 0.1034], ["C", "2i", 0.3818, 0.8206, 0.7608], ["C", "2i", 0.4624, 0.6494, 0.883], ["O", "2i", 0.0404, 0.3316, 0.8377], ["O", "2i", 0.0832, 0.3545, 0.2967], ["O", "2i", 0.1673, 0.8769, 0.3922], ["O", "2i", 0.2373, 0.972, 0.7927], ["O", "2i", 0.2341, 0.0485, 0.0852], ["O", "2i", 0.3922, 0.3687, 0.6237], ["O", "2i", 0.4435, 0.8052, 0.6435], ["N", "2i", 0.3031, 0.645, 0.9878], ["H", "2i", 0.1483, 0.9622, 0.3013], ["H", "2i", 0.2833, 0.3369, 0.704], ["H", "2i", 0.3178, 0.7844, 0.3857], ["H", "2i", 0.3985, 0.5199, 0.6096]], "relaxed_in": "r²SCAN+U (U = 1 eV on uranium)", "starting_structure": "a measured one from the Crystallography Open Database"}, "values": {"conductivity_W_per_m_K": null}, "ground_state": {"method": "r²SCAN+U", "program": "dft", "energy_above_hull_meV_per_atom": 121, "magnetic_order": "none"}, "notes_on_the_results": {"notes": ["The conductivity isn't settled, since the calculation gives its phonons a mean width of 27.5% of their frequencies, counting none as over 100%, which is too wide for the method, whose limit is 8%. That width may be the method's error, since the crystal has stiff bonds, with phonons up to 3766 cm⁻¹, and where such bonds swing, as in a molecular ion, this method can overstate four-phonon scattering. Without four-phonon scattering, whose calculated rates are unsure once they are so high, the mean width would be 4.9%. The fitted force constants give no imaginary phonon.", "The solution itself came to 1.14 W/(m K), as a mean over directions. That and the figures below may be far off, and count as no values. In our tests, crystals that were too anharmonic mostly came out at 0.4 to 0.9 times their measured conductivities, but CuI at 4 times. The force constants were fitted to the forces in 142 randomly displaced supercells, with Born charges found by perturbation theory with r²SCAN+U.", "By direction, the solution came to 0.97 W/(m K) along a, 1.09 along b and 1.05 along c, and its principal values are 0.55, 1.30 and 1.58. The lowest lies 44° from a.", "The heat capacity is 2.18 MJ/(m³ K). In displacements as large as classical thermal motion's, the cubic forces are 15% of the harmonic ones. The strongest bonds set that figure, which says little of a loosely held atom. Over all the modes, most of which carry little heat, the phonons' widths are on average 27.5% of their frequencies, and would be 4.9% without four-phonon scattering. Four-phonon collisions make 50% of the scattering of those that carry the heat.", "Half of the heat is carried by phonons below 36 cm⁻¹, and nine tenths below 169, in a spectrum that reaches 3766 and whose widest gap runs from 1728 to 3444. Half is carried by free paths of over 5.3 nm, in modes that hold 0.42% of the heat capacity. Half is carried by phonons that are faster than 2.2 km/s, and half by those that live longer than 2.4 ps. These medians follow whichever modes still carry the heat, so more scattering can raise them. Those figures are of the mean over directions. In the worst one, half of the heat is carried by modes that hold 0.31% of the heat capacity, and the carriers' velocities have a median component that way of 1.2 km/s, and their lifetimes a median of 2.3 ps. In the best, those are 0.28%, 2.1 km/s and 2.2 ps.", "By frequency, in steps of 50 cm⁻¹ from zero, the shares of the heat are 75, 10, 4, 4, 3 and 2%, with 3% above 300. By branch, counted from the lowest at each wavevector, the first 6 carry 22, 31, 24, 4, 1 and 1%, and the other 99 together 16%.", "These are the 8 modes with the largest shares of the heat on this mesh of 147 wavevectors, each with its number of equivalent wavevectors, its frequency, speed and lifetime, and their joint share: branch 3 at q = (1/7, 0, 0), ×2, 38 cm⁻¹, 4.6 km/s, 4.1 ps, 8.3%; branch 3 at q = (0, 1/7, 0), ×2, 35 cm⁻¹, 4.7 km/s, 4.1 ps, 7.5%; branch 2 at q = (1/7, 0, 0), ×2, 20 cm⁻¹, 2.4 km/s, 8.2 ps, 4.5%; branch 2 at q = (0, 1/7, 0), ×2, 23 cm⁻¹, 3.0 km/s, 6.1 ps, 4.5%; branch 2 at q = (0, 1/7, 1/3), ×2, 33 cm⁻¹, 2.7 km/s, 4.4 ps, 3.9%; branch 1 at q = (0, 1/7, 0), ×2, 15 cm⁻¹, 2.3 km/s, 6.6 ps, 2.8%; branch 1 at q = (1/7, 0, 0), ×2, 16 cm⁻¹, 2.2 km/s, 5.0 ps, 2.4%; branch 1 at q = (0, 0, 1/3), ×2, 21 cm⁻¹, 2.0 km/s, 4.3 ps, 2.3%. The modes nearest Γ also stand for the longer waves that the mesh misses, so their shares, and those of the lowest frequencies, depend on the mesh. The four-phonon rates are sampled at random, so the lifetime and share of a mode that is scattered mostly that way can be far off.", "It would be 34% higher without four-phonon scattering, the same with one isotope of each element, and the same by relaxation times, which treat every collision as resisting the flow. Tunnelling between modes gives 77% of it, or 0.88 W/(m K), which is left out of the shares of the heat above. Our own correction for the longest sound waves, which phono3py's mesh samples poorly, gives 5% of the conductivity. In grains of 100 nm, whose walls scatter every phonon, it is 1.12 W/(m K), or 98% as much. That includes 0.88 W/(m K) of tunnelling, which was calculated again with the walls' scattering added to the modes' widths. Of the heat in those grains, tunnelling aside, half is carried below 37 cm⁻¹ and nine tenths below 178, and the lowest three branches carry 76%. With tunnelling, the conductivity within such a grain is 0.95 W/(m K) along a, 1.07 along b and 1.04 along c. Tunnelling isn't calculated again for the mean values without four-phonon scattering and with one isotope of each element, but is held at 0.88 W/(m K).", "By the fitted force constants, the lowest optical mode at Γ is 64 cm⁻¹, moving the atoms mostly along a, with 50% of its kinetic energy on O (14% on O6 and 11% on O3), 29% on U and 18% on Na; and the lowest mode of the waves that double the cell, at q = (0, 0, 1/2), is 29 cm⁻¹, moving the atoms mostly along b, with 51% of its kinetic energy on U, 27% on O and 17% on C. Under 40 cm⁻¹ the fit can be off by tens of cm⁻¹, and can hide a weak instability. A mode can be low because its atoms are heavy, so these shares needn't show which atom is held most loosely.", "At 300 K its phonons are strongly damped. Heat then also shifts their frequencies, which is left out, and can change the value by a third or more. The widths and the four-phonon share may be too high, and the conductivity too low, since the crystal has stiff bonds, with phonons up to 3766 cm⁻¹, and where such bonds swing, as in a molecular ion, this method can overstate four-phonon scattering. Hydrogen's zero-point motion is large, and its effect on the force constants is left out. In our test, r²SCAN gave LiH 1.5 times its measured conductivity, and NaH 3 times a pressed pellet's.", "A separate calculation of its harmonic spectrum, by frozen waves, found no imaginary mode at its own wavevectors."]}, "run_times": {"this_property": ["Drawing of randomly displaced supercells: 10 s on 4 vCPUs (AMD EPYC).", "r²SCAN+U single point, 142 runs: from 34 s (105 atoms, 4 k-points) to 6.9 min (175 atoms, 6 k-points) on 16 vCPUs, summing to 4.6 h.", "r²SCAN+U single point, 4 runs (105 atoms, 2 k-points): 84 to 96 s each on 4 vCPUs (Intel Xeon), summing to 6.1 min.", "r²SCAN+U DFPT permittivity and Born charges with their ground state (35 atoms, 48 k-points, 96-point k-mesh for the field's response in a reduced basis): 6.8 min on 16 vCPUs (Intel Xeon).", "phono3py and FourPhonon, phonon Boltzmann transport with three-phonon scattering and randomly sampled four-phonon processes, after a fit of force constants to given forces (35 atoms, 147 three-phonon q-points): 31 min on 32 vCPUs (AMD EPYC).", "Together these used 92 vCPU-hours."]}}